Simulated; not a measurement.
{"formula": "TiSb2", "space_group": "I4/mcm", "property": "shifts of the vibrations at Γ with pressure", "method": {"name": "harmonic modes at Γ, from force constants by perturbation theory in r²SCAN, in cells with 2% less and more volume, with the shape and atoms relaxed", "program": "The DFT code, with our own scripts for the modes and their slopes", "known_error": "In our only test on a metal, Sb, the slope was nearly twice the measured one, while in 14 insulators without moments, half of 62 measured slopes, all under 10 cm⁻¹ per GPa, were met within 0.4."}, "notes": ["A Grüneisen parameter is −d ln ν/d ln V, and a slope is that times the frequency over the bulk modulus, both at zero pressure and 0 K.", "In our tests, two codes' Grüneisen parameters differed by up to 0.15 for lines above 170 cm⁻¹, and mostly by up to 0.4 for those from 90 to 150, and none under 90 was compared. For a line near 90 cm⁻¹ that pressure softens fast, they were −5.9 and −4.4.", "In our tests on 20 non-magnetic metals in r²SCAN, 1.5 times the k-points along each axis changed the highest line's Grüneisen parameter by 3% or less in 18, and by 10 and 14% in the other two.", "The k-points can move a metal's low modes far: in our tests a denser mesh raised one by half in one metal, and made a large imaginary one real in another.", "The values leave out spin–orbit coupling."], "caution": "Some of these results are doubtful; see the notes after them.", "structure": {"cell": {"a": 6.695, "c": 5.804}, "sites": [["Ti", "4a", 0, 0, 0.25], ["Sb", "8h", 0.1518, 0.6518, 0]], "relaxed_in": "r²SCAN", "starting_structure": "a measured one from the Crystallography Open Database"}, "values": {"highest_mode_slope_cm-1_per_GPa": 6.5, "highest_mode_gruneisen_parameter": 2.21, "least_gruneisen_parameter_of_modes_from_50_cm-1": 1.23, "modes": [{"frequency_cm-1": 82, "symmetry": "Eg", "allowed_in": "Raman", "gruneisen_parameter": 1.8, "slope_cm-1_per_GPa": 1.6, "kinetic_energy_and_motion": "Sb 94%; stretches Sb–Sb"}, {"frequency_cm-1": 100, "symmetry": "B1u", "allowed_in": "neither Raman nor infrared", "gruneisen_parameter": 2.3, "slope_cm-1_per_GPa": 2.5, "kinetic_energy_and_motion": "Sb 100%"}, {"frequency_cm-1": 108, "symmetry": "Eu", "allowed_in": "infrared", "gruneisen_parameter": 1.6, "slope_cm-1_per_GPa": 1.9, "kinetic_energy_and_motion": "Sb 99%"}, {"frequency_cm-1": 128, "symmetry": "B1g", "allowed_in": "Raman", "gruneisen_parameter": 1.7, "slope_cm-1_per_GPa": 2.3, "kinetic_energy_and_motion": "Sb 100%"}, {"frequency_cm-1": 140, "symmetry": "A2g", "allowed_in": "neither Raman nor infrared", "gruneisen_parameter": 1.3, "slope_cm-1_per_GPa": 2.0, "kinetic_energy_and_motion": "Sb 91%"}, {"frequency_cm-1": 172, "symmetry": "A2u", "allowed_in": "infrared", "gruneisen_parameter": 2.19, "slope_cm-1_per_GPa": 4.0, "kinetic_energy_and_motion": "Ti 84%, Sb 16%; stretches Ti–Sb"}, {"frequency_cm-1": 173, "symmetry": "A1g", "allowed_in": "Raman", "gruneisen_parameter": 1.23, "slope_cm-1_per_GPa": 2.3, "kinetic_energy_and_motion": "Sb 100%; stretches Sb–Sb"}, {"frequency_cm-1": 179, "symmetry": "B2g", "allowed_in": "Raman", "gruneisen_parameter": 1.23, "slope_cm-1_per_GPa": 2.4, "kinetic_energy_and_motion": "Sb 100%; stretches Sb–Sb"}, {"frequency_cm-1": 229, "symmetry": "Eu", "allowed_in": "infrared", "gruneisen_parameter": 1.98, "slope_cm-1_per_GPa": 4.9, "kinetic_energy_and_motion": "Ti 82%, Sb 18%; stretches Ti–Sb"}, {"frequency_cm-1": 253, "symmetry": "Eg", "allowed_in": "Raman", "gruneisen_parameter": 1.86, "slope_cm-1_per_GPa": 5.1, "kinetic_energy_and_motion": "Ti 94%; stretches Ti–Sb"}, {"frequency_cm-1": 276, "symmetry": "A2g", "allowed_in": "neither Raman nor infrared", "gruneisen_parameter": 2.21, "slope_cm-1_per_GPa": 6.5, "kinetic_energy_and_motion": "Ti 91%; stretches Ti–Sb"}], "bulk_modulus_GPa": 93, "percent_change_of_axes_for_1_percent_of_volume": {"a": 0.27, "c": 0.45}}, "measured": ["Measured: bulk modulus 91 GPa (CuAl2-type, resonant ultrasound spectroscopy)."], "ground_state": {"method": "r²SCAN", "program": "dft", "energy_above_hull_meV_per_atom": 0, "magnetic_order": "none"}, "notes_on_the_results": {"notes": ["If it's really a metal, free electrons largely hide the infrared lines.", "A separate calculation of its harmonic spectrum, by frozen waves, found no imaginary mode at its own wavevectors.", "The remaining notes are on the crystal's structure and ground state.", "Learned potentials relaxed some other structures of this formula and put them higher, and DFT didn't calculate them, so one may still be lower."]}, "run_times": {"this_property": ["r²SCAN relaxation in a fixed cell, 5 runs (6 atoms, 9×9×9 k-mesh): from 3 s (1 step) to 7 s (3 steps) on 16 vCPUs (AMD EPYC), summing to 25 s.", "r²SCAN DFPT Γ-point phonons with their ground state, 3 runs (6 atoms, 9×9×9 k-mesh): 3.0 to 5.4 min each on 16 vCPUs, summing to 13 min.", "Together these used 3.5 vCPU-hours."]}}